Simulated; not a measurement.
{"formula": "K3Ag3Bi2", "space_group": "R-3m", "property": "orbital make-up of the electronic states", "method": {"name": "r²SCAN+rVV10, with Löwdin's projections of the states", "program": "our DFT code", "known_error": "In our tests on 61 crystals, our DFT code and VASP agreed within 0.05 eV on a centre and 1 point on a share nine times in ten, but another choice of orbitals often changes a share by 10 to 60% of itself, and typically moves a centre by 0.1 eV, or by 0.3 for an early metal's d and 0.7 for a metal's p."}, "notes": ["Our DFT code projects the states on free atoms' orbitals, made orthogonal by Löwdin's method, and our own script averages over energy, so counts and shares are approximate.", "A shell's centre is the mean energy of the middle 80% of its filled states, over all its element's atoms, and its marks are the means around their 10% and 90% points. Its count includes its share of the bonds, so a formally empty shell has one too.", "Energies are from the valence-band top, and states are counted down to −12 eV, or −17 for K 3p, Bi 6s and Bi 6p. A shell may have gaps between its marks, so its centre is a mean and needn't be a level. Weight in a distant band can pull a mark far out, and the centre too.", "The shares of the highest filled and the lowest empty state are means over any states that are degenerate with them. Those within 0.3 eV can differ, since a flatter band nearby can outweigh that state.", "These states are calculated without spin–orbit coupling, which would split Bi 6p.", "The remaining notes are on the crystal's structure and ground state.", "The gap in r²SCAN+rVV10 is typically 20 to 30% too narrow, by our tests.", "With spin–orbit coupling a gap in r²SCAN+rVV10 is usually too narrow, so it needn't be nearer the real one than the gap without."], "caution": "Some of these results are doubtful; see the notes after them.", "values": {"filled_shells": {"K 3p": {"electrons_per_atom": 6.0, "centre_eV": -14.45, "lower_mark_eV": -14.7, "upper_mark_eV": -14.3}, "Ag 4d": {"electrons_per_atom": 9.9, "centre_eV": -3.99, "lower_mark_eV": -4.6, "upper_mark_eV": -3.3}, "Bi 6s": {"electrons_per_atom": 1.8, "centre_eV": -10.07, "lower_mark_eV": -10.3, "upper_mark_eV": -7.1}, "Bi 6p": {"electrons_per_atom": 4.3, "centre_eV": -1.11, "lower_mark_eV": -3.8, "upper_mark_eV": -0.2}}, "shares_within_0.3_eV_of_the_valence_band_top_percent": {"Bi 6p": 81, "Ag 4d": 8, "the rest": 11}, "shares_within_0.3_eV_of_the_conduction_band_bottom_percent": {"Bi 6p": 9, "Bi 6s": 3, "Ag 4d": 1, "the rest": 87}, "shares_of_the_highest_filled_state_percent": {"Bi 6p": 61, "Ag 4d": 18, "the rest": 21}, "shares_of_the_lowest_empty_state_percent": {"Bi 6p": 11, "Bi 6s": 7, "the rest": 83}}, "structure": {"cell": {"a": 6.121, "c": 22.935}, "sites": [["K", "3a", 0, 0, 0], ["K", "6c", 0, 0, 0.4163], ["Ag", "9d", 0.5, 0, 0.5], ["Bi", "6c", 0, 0, 0.2616]], "relaxed_in": "r²SCAN+rVV10", "starting_structure": "a calculated one, made by putting other elements into a structure from the Materials Project or the Crystallography Open Database and relaxing it with the learned potential PET-OMat"}, "ground_state": {"method": "r²SCAN+rVV10", "program": "our DFT code", "energy_above_hull_meV_per_atom": 6, "magnetic_order": "none"}, "notes_on_the_results": {"notes": ["The highest energy at which K 3p holds most of the states is −14.26 eV, and the next band begins 3.75 eV above that.", "The rest of the states lies in shells that aren't named, such as most elements' outer s, or in no orbital, as between the atoms. At the conduction-band bottom it is so large that the named shells are a poor description. Most metals' empty p shells aren't projected on, so their neighbours' counts and shares take in part of that weight."]}, "run_times": {"this_property": ["Our DFT code, r²SCAN+rVV10 single point with density of states (8 atoms, 5×5×5 k-mesh, 11×11×11 k-mesh for the density of states): 30 s on 16 vCPUs (Intel Xeon)."]}}